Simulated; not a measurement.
{"material": "amorphous SiO₂/largely crystalline HfO₂ with an oxide layer of 75% La and 25% B", "family": "dipole layers between amorphous silica and largely crystalline hafnia", "design": {"dopant": "B", "codopant": "La", "share": 75}, "added_cations_1e14_per_cm2": {"B": 1.81, "La": 5.44}, "method": "Learned potentials made this structure. NEP89 quenched the two films, and PET-MAD relaxed them, and then, with every mass set to 25 u, melted the middle of the stack at 5000 K, held it at 3200 K for 4.5 ps, cooled it to 1400 K in 9 ps and then to 100 K, and relaxed it. r²SCAN at 500 eV (PAW, Γ point, dipole correction) then relaxed it for up to 12 steps, towards 0.12 eV/Å. Atoms tagged 0 stayed where the potentials put them, and those tagged 2 moved as one body. The undoped stacks' and crystalline oxides' values were calculated beforehand in the DFT code, with the same PAW files. A threshold shift is the vacuum step of a blank, which is the same stack with a layer of HfO₂, less this stack's.", "check_against_measurements": "This method missed its check: for six elements, differences between mean shifts were 0.32 V off, where 0.25 was allowed and predicting no change gives 0.44. That supports a large change's direction, and not its size. The other quantities are unchecked.", "limits": "There is no silicon channel, gate metal or fixed charge, and the layer was put at the interface by hand. The potentials have no explicit long-range electrostatics. PET-MAD's energies favour large dipoles more than r²SCAN's do, so it probably exaggerates differences between layers. The slab's free faces can set its gap. The melt's height is fixed by an assumed volume for each oxide, which the added thickness mostly repeats.", "note": "This is one small glass. Its step scatters from glass to glass by 0.6 to 1.2 V, depending on the layer, so only the mean of many is a prediction. A state's shares are as the DFT code divides it among the atoms, and another division would give other shares.", "zero_of_the_shifts": "The blank only adds HfO₂ to HfO₂, which should shift nothing, yet its vacuum step lies 0.26 ± 0.05 V from that of the stack with no layer, for an unknown cause. So the zero of these shifts is unsure by about that much, and those from the blank were mostly more negative than the measured ones.", "threshold_shift_of_all_cells_V": {"mean": -0.609, "standard_error": 0.068, "cells": 127, "mean_from_the_stack_with_no_layer": -0.345}, "r2SCAN": {"vacuum_step_hafnia_less_silica_eV": -0.966, "slab_gap_eV": 4.42, "highest_filled_state_shares": {"Si": 0.0, "O": 0.95, "Hf": 0.04, "La": 0.01, "B": 0.0}, "lowest_empty_state_shares": {"Si": 0.02, "O": 0.43, "Hf": 0.41, "La": 0.14, "B": 0.0}, "threshold_shift_V": -0.812, "largest_force_left_eV_per_angstrom": 0.104, "dopants": {"B": {"effective_coordination_number": 2.94, "oxygen_bond_angstrom": 1.379, "share_of_its_oxygens_on_Si": 0.17, "share_of_its_oxygens_on_Hf": 0.5}, "La": {"effective_coordination_number": 5.5, "oxygen_bond_angstrom": 2.435, "share_of_its_oxygens_on_Si": 0.56, "share_of_its_oxygens_on_Hf": 0.48}}, "Si_O_Si_bridges": 41, "oxygens_on_one_Si": 14, "O_O_bonds": 0}, "structure_from_the_learned_potentials": {"cell_angstrom": [10.5, 10.5, 29.0], "elements": "Si O O Si O O O O O O O O O O Si O O O O Si O Si O Si O O O Si O O Si O Si Si O O O O O Si O O Si Si Si Si Si O O O O O O Si Si O O O Si Si Si Si O O O O O O Si Si O O O O O Hf O O Hf Hf O O O Hf Hf O Hf O Hf O O Hf O O O O O O O O O O Hf Hf O Hf O Hf Hf Hf O O Hf O O O O O O O O Hf O O O O O O Hf O O Hf O Hf Hf O Hf O Hf Hf Hf O O O O La O O O O O O O O O La La B La O La O B La", "tags": "01100000110010110111111101010010011001101110101111100110110000110000011012222112121222122211122222122121112111112111221112112121122211112221212211111111111111111111", "positions_angstrom": [[5.218, 5.362, 7.835], [1.336, 7.391, 12.37], [0.218, 4.678, 9.486], [4.324, 3.213, 5.946], [1.137, 1.319, 5.761], [6.629, 0.207, 5.964], [0.399, 10.289, 7.916], [4.559, 6.758, 7.276], [1.913, 2.848, 10.325], [3.905, 0.144, 13.073], [2.836, 3.386, 5.304], [2.194, 7.564, 6.492], [0.547, 8.502, 10.121], [7.838, 1.337, 8.081], [0.961, 3.131, 9.073], [8.783, 9.124, 9.155], [4.456, 1.588, 6.074], [7.948, 1.784, 10.594], [7.56, 8.134, 11.254], [6.677, 7.46, 12.435], [5.386, 5.337, 9.428], [4.88, 9.412, 9.106], [0.603, 7.947, 16.525], [5.235, 3.317, 15.76], [0.028, 6.51, 5.343], [8.193, 3.884, 9.178], [10.154, 7.907, 7.497], [0.68, 8.743, 11.746], [5.563, 3.87, 5.07], [4.366, 4.037, 7.368], [9.472, 2.774, 13.325], [4.326, 9.26, 6.123], [7.028, 4.199, 5.771], [9.176, 5.147, 8.927], [9.935, 9.178, 12.751], [3.38, 8.829, 8.488], [7.637, 2.713, 5.98], [6.196, 8.371, 9.055], [1.734, 9.934, 11.955], [1.472, 2.885, 6.04], [3.64, 4.896, 11.397], [10.061, 1.215, 13.444], [7.715, 8.016, 9.659], [0.607, 7.782, 6.173], [6.931, 2.285, 11.745], [0.201, 0.11, 6.294], [10.138, 10.186, 14.045], [10.419, 3.308, 12.141], [5.578, 8.707, 12.794], [7.849, 2.798, 12.978], [4.668, 9.899, 10.623], [1.792, 2.91, 7.632], [9.182, 0.542, 5.983], [5.182, 4.949, 11.008], [8.533, 2.283, 9.191], [9.522, 5.233, 7.393], [5.858, 6.18, 11.84], [9.528, 3.656, 14.638], [10.381, 8.952, 8.729], [7.81, 1.194, 6.479], [5.103, 0.162, 6.516], [3.623, 8.076, 7.062], [10.139, 2.176, 9.011], [7.56, 6.964, 13.646], [5.194, 0.178, 8.124], [0.514, 9.245, 5.459], [6.644, 5.122, 7.067], [0.252, 3.848, 5.567], [9.777, 5.136, 5.806], [5.149, 10.193, 12.161], [6.207, 0.901, 12.176], [8.309, 4.967, 5.084], [1.897, 2.358, 19.432], [5.455, 8.439, 22.106], [5.456, 5.72, 21.921], [1.958, 6.974, 23.503], [1.957, 5.721, 21.921], [10.314, 1.136, 18.314], [9.026, 5.734, 19.767], [5.453, 1.719, 23.495], [7.151, 9.75, 20.24], [3.703, 0.426, 23.859], [1.806, 9.712, 17.966], [7.204, 9.557, 22.392], [0.205, 4.312, 22.409], [1.952, 3.194, 22.113], [4.517, 0.459, 16.509], [7.202, 2.866, 23.929], [8.952, 1.719, 23.497], [8.955, 3.197, 22.116], [8.962, 4.201, 18.291], [3.631, 3.302, 18.673], [7.241, 4.53, 20.321], [7.204, 8.121, 23.925], [1.948, 0.471, 21.908], [8.959, 5.725, 21.927], [8.952, 0.472, 21.908], [1.957, 8.441, 22.105], [0.183, 4.329, 20.262], [0.202, 2.866, 23.93], [5.453, 0.468, 21.907], [9.037, 6.727, 16.405], [3.705, 4.309, 22.401], [1.992, 0.35, 19.616], [1.989, 4.739, 18.113], [5.408, 6.272, 19.711], [3.706, 8.123, 23.924], [1.793, 5.743, 19.894], [6.999, 3.42, 18.672], [1.981, 4.36, 15.647], [0.28, 9.953, 20.318], [1.127, 10.072, 14.762], [5.456, 6.973, 23.504], [5.822, 6.639, 15.825], [3.536, 4.43, 20.336], [5.976, 10.406, 17.676], [7.202, 0.424, 23.864], [3.708, 5.678, 23.876], [0.612, 5.805, 15.603], [5.116, 1.82, 15.18], [0.988, 2.919, 16.552], [3.706, 9.557, 22.388], [5.274, 4.61, 14.748], [5.292, 4.78, 18.454], [7.206, 5.678, 23.882], [7.434, 6.825, 19.225], [8.956, 8.444, 22.114], [3.776, 10.029, 20.194], [8.95, 0.134, 19.683], [5.455, 3.193, 22.11], [0.213, 5.678, 23.885], [1.952, 1.719, 23.496], [3.359, 6.947, 19.708], [5.561, 0.406, 19.656], [0.053, 9.872, 16.912], [2.154, 3.705, 13.809], [0.207, 9.559, 22.39], [0.2, 0.424, 23.865], [8.958, 6.976, 23.51], [0.294, 3.123, 18.354], [7.204, 4.311, 22.407], [5.328, 2.387, 19.426], [3.703, 2.867, 23.925], [0.21, 8.122, 23.923], [3.48, 6.116, 15.438], [1.481, 5.049, 11.828], [9.19, 9.969, 15.332], [0.172, 6.81, 19.428], [5.22, 7.748, 18.353], [7.736, 1.66, 19.262], [9.042, 9.372, 18.1], [3.816, 3.531, 16.57], [3.605, 1.183, 18.069], [6.624, 3.412, 16.609], [5.926, 3.494, 11.324], [1.983, 1.698, 12.388], [7.145, 8.17, 17.247], [4.841, 5.863, 15.363], [3.056, 7.714, 17.51], [3.86, 9.251, 15.861], [7.888, 5.173, 15.033], [8.422, 6.508, 9.427], [10.386, 6.817, 16.189], [2.904, 8.66, 13.844]]}, "structure_after_r2SCAN": {"cell_angstrom": [10.5, 10.5, 29.0], "elements": "Si O O Si O O O O O O O O O O Si O O O O Si O Si O Si O O O Si O O Si O Si Si O O O O O Si O O Si Si Si Si Si O O O O O O Si Si O O O Si Si Si Si O O O O O O Si Si O O O O O Hf O O Hf Hf O O O Hf Hf O Hf O Hf O O Hf O O O O O O O O O O Hf Hf O Hf O Hf Hf Hf O O Hf O O O O O O O O Hf O O O O O O Hf O O Hf O Hf Hf O Hf O Hf Hf Hf O O O O La O O O O O O O O O La La B La O La O B La", "tags": "01100000110010110111111101010010011001101110101111100110110000110000011012222112121222122211122222122121112111112111221112112121122211112221212211111111111111111111", "positions_angstrom": [[5.218, 5.362, 7.835], [1.372, 7.345, 12.323], [0.219, 4.672, 9.47], [4.324, 3.213, 5.946], [1.137, 1.319, 5.761], [6.629, 0.207, 5.964], [0.399, 10.289, 7.916], [4.559, 6.758, 7.276], [1.921, 2.859, 10.313], [3.908, 0.142, 13.065], [2.836, 3.386, 5.304], [2.194, 7.564, 6.492], [0.569, 8.422, 10.071], [7.838, 1.337, 8.081], [0.956, 3.129, 9.07], [8.793, 9.141, 9.148], [4.456, 1.588, 6.074], [7.936, 1.794, 10.588], [7.601, 8.174, 11.241], [6.74, 7.484, 12.43], [5.442, 5.364, 9.409], [4.885, 9.408, 9.101], [1.108, 7.957, 15.982], [5.552, 3.395, 15.461], [0.028, 6.51, 5.343], [8.195, 3.887, 9.165], [10.154, 7.907, 7.497], [0.725, 8.686, 11.68], [5.563, 3.87, 5.07], [4.366, 4.037, 7.368], [9.42, 2.728, 13.266], [4.326, 9.26, 6.123], [7.028, 4.199, 5.771], [9.173, 5.153, 8.925], [9.971, 9.112, 12.659], [3.38, 8.829, 8.488], [7.637, 2.713, 5.98], [6.206, 8.376, 9.041], [1.783, 9.868, 11.86], [1.472, 2.885, 6.04], [3.689, 5.069, 11.34], [9.846, 1.133, 13.274], [7.723, 8.031, 9.65], [0.607, 7.782, 6.173], [6.895, 2.309, 11.715], [0.201, 0.11, 6.294], [10.078, 10.156, 13.922], [10.425, 3.301, 12.15], [5.605, 8.705, 12.769], [7.814, 2.906, 12.913], [4.676, 9.899, 10.614], [1.792, 2.91, 7.632], [9.182, 0.542, 5.983], [5.233, 4.996, 10.992], [8.53, 2.286, 9.19], [9.522, 5.233, 7.393], [6.0, 6.171, 11.811], [9.547, 3.48, 14.654], [10.381, 8.952, 8.729], [7.81, 1.194, 6.479], [5.103, 0.162, 6.516], [3.623, 8.076, 7.062], [10.14, 2.168, 9.015], [7.629, 7.048, 13.661], [5.194, 0.178, 8.124], [0.514, 9.245, 5.459], [6.644, 5.122, 7.067], [0.252, 3.848, 5.567], [9.777, 5.136, 5.806], [5.152, 10.192, 12.152], [6.203, 0.909, 12.153], [8.309, 4.967, 5.084], [2.19, 2.328, 19.103], [5.805, 8.427, 21.805], [5.806, 5.708, 21.621], [2.308, 6.963, 23.202], [2.308, 5.709, 21.621], [10.585, 1.12, 17.976], [9.405, 5.727, 19.453], [5.803, 1.707, 23.194], [7.518, 9.724, 19.945], [4.053, 0.414, 23.559], [2.094, 9.622, 17.735], [7.554, 9.545, 22.091], [0.556, 4.3, 22.108], [2.302, 3.182, 21.812], [4.86, 0.543, 16.154], [7.552, 2.855, 23.628], [9.302, 1.707, 23.197], [9.305, 3.186, 21.816], [9.267, 4.195, 17.983], [3.932, 3.285, 18.368], [7.584, 4.558, 20.032], [7.554, 8.109, 23.624], [2.298, 0.459, 21.607], [9.309, 5.714, 21.627], [9.302, 0.46, 21.608], [2.307, 8.429, 21.804], [0.53, 4.308, 19.949], [0.553, 2.854, 23.63], [5.803, 0.456, 21.607], [9.471, 6.846, 16.184], [4.055, 4.297, 22.101], [2.344, 0.335, 19.324], [2.331, 4.761, 17.782], [5.879, 6.329, 19.462], [4.057, 8.111, 23.623], [2.165, 5.719, 19.588], [7.295, 3.412, 18.42], [2.291, 4.389, 15.417], [0.627, 9.981, 20.033], [1.114, 10.272, 14.581], [5.806, 6.961, 23.203], [5.928, 6.703, 15.839], [3.781, 4.313, 20.054], [6.326, 10.49, 17.321], [7.552, 0.413, 23.564], [4.058, 5.666, 23.576], [0.839, 5.752, 15.188], [5.458, 1.926, 14.831], [1.318, 2.913, 16.272], [4.056, 9.546, 22.087], [5.598, 4.744, 14.527], [5.612, 4.82, 18.251], [7.556, 5.666, 23.581], [7.848, 6.812, 18.853], [9.306, 8.432, 21.813], [4.131, 10.046, 19.883], [9.298, 0.134, 19.407], [5.806, 3.182, 21.809], [0.563, 5.667, 23.584], [2.302, 1.707, 23.195], [3.788, 6.859, 19.433], [5.943, 0.358, 19.336], [0.4, 9.833, 16.662], [2.367, 3.657, 13.61], [0.557, 9.548, 22.089], [0.55, 0.413, 23.564], [9.308, 6.964, 23.209], [0.588, 3.091, 18.048], [7.555, 4.3, 22.106], [5.62, 2.34, 19.078], [4.053, 2.855, 23.624], [0.56, 8.11, 23.623], [3.703, 6.164, 15.136], [1.531, 5.035, 11.755], [9.236, 9.796, 15.243], [0.542, 6.796, 19.152], [5.676, 7.973, 18.281], [8.029, 1.65, 19.027], [9.434, 9.308, 17.893], [4.143, 3.589, 16.274], [3.856, 1.181, 17.672], [6.898, 3.46, 16.375], [5.876, 3.494, 11.27], [1.934, 1.633, 12.378], [7.536, 8.305, 16.902], [5.072, 5.928, 15.174], [3.631, 7.725, 17.283], [4.15, 9.324, 15.627], [8.212, 5.225, 15.002], [8.43, 6.519, 9.42], [10.784, 6.853, 15.806], [2.875, 8.614, 13.824]]}, "run_times": ["melt and quench of 2 cells with the learned potential PET-MAD, 64 runs (164 atoms): 2,073 to 5,187 s each on 4 vCPUs (AMD EPYC, Intel Xeon).", "r²SCAN relaxation, 127 runs (164 atoms): 141 to 1,256 s each on 16 vCPUs (AMD EPYC, Intel Xeon).", "HSE06 single point, 4 runs (164 atoms): 614 to 1,033 s each on 16 vCPUs (Intel Xeon)."]}